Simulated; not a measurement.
{"formula": "BaCdP4O12", "space_group": "P2_1/c", "property": "refractive index and optical absorption", "method": {"name": "r²SCAN by independent particles, moved to HSE06's gap, without excitons, local fields, phonons or spin–orbit coupling", "program": "dft", "known_error": "In our tests on 54 crystals with direct gaps over 1.2 eV, it missed the refractive index measured below the gap by 3% on average, while Abbe numbers were about a quarter too high, and absorption near the edge was often only half the measured."}, "notes": ["The onsets share the error of HSE06's gap. In our tests on 19 crystals other than halides to which it gave over 6 eV, HSE06 missed the measured gap, mostly an edge of absorption, by 0.65 eV on average, and was usually too narrow.", "The remaining notes are on the crystal's structure and ground state.", "The gap in r²SCAN is typically 20 to 30% too narrow, by our tests."], "structure": {"cell": {"a": 7.247, "b": 9.256, "c": 16.575, "beta": 115.21}, "sites": [["Ba", "4e", 0.1485, 0.1084, 0.1331], ["Cd", "4e", 0.3463, 0.7311, 0.8424], ["P", "4e", 0.0831, 0.1009, 0.3232], ["P", "4e", 0.2786, 0.7494, 0.0404], ["P", "4e", 0.3096, 0.5193, 0.1736], ["P", "4e", 0.3123, 0.1639, 0.9415], ["O", "4e", 0.0212, 0.7065, 0.2505], ["O", "4e", 0.0751, 0.5077, 0.1556], ["O", "4e", 0.1414, 0.6547, 0.5623], ["O", "4e", 0.1856, 0.0451, 0.8864], ["O", "4e", 0.1991, 0.1814, 0.4161], ["O", "4e", 0.2148, 0.7219, 0.9434], ["O", "4e", 0.2277, 0.0019, 0.3074], ["O", "4e", 0.2997, 0.5937, 0.0851], ["O", "4e", 0.3753, 0.1326, 0.6713], ["O", "4e", 0.3922, 0.1551, 0.0409], ["O", "4e", 0.4258, 0.6096, 0.2539], ["O", "4e", 0.4954, 0.1886, 0.9122]], "relaxed_in": "r²SCAN", "starting_structure": "a calculated one from the Materials Project"}, "values": {"refractive_index_at_long_wavelengths": 1.61, "electronic_permittivity": 2.59, "refractive_index_at_589_nm": 1.62, "birefringence_at_long_wavelengths": 0.007, "birefringence_at_589_nm": 0.007, "abbe_number": 76, "onset_of_direct_absorption_at_1_per_μm_eV": 7.0, "onset_above_band_gap_eV": 0.39, "onset_of_direct_absorption_at_10_per_μm_eV": 7.82, "direct_absorption_at_589_nm_per_μm": 0, "efficiency_of_an_ideal_solar_cell_0.5_μm_thick_by_direct_absorption_percent": 0.0}, "ground_state": {"method": "r²SCAN", "program": "dft", "energy_above_hull_meV_per_atom": 0, "magnetic_order": "none"}, "notes_on_the_results": {"notes": ["Every transition is moved up by 1.20 eV, which makes the least direct gap 6.61 eV, as in HSE06. That is also its band gap.", "The transition across r²SCAN's least direct gap, at Γ, is weak: its Kane energy 2|p|²/m is 0.12 eV, as a mean over polarisations. That is summed over the 2 transitions within about 0.03 eV of the lowest. The first transition at that point whose mean Kane energy is 1 eV or more lies 1.60 eV higher.", "Direct absorption that is under 1 per μm, but can still matter in a thick piece, begins at the least direct gap of 6.61 eV.", "Some polarisation reaches 1 per μm at 6.94 eV, and at 7.37 eV all of them do, a spread of 0.42 eV. The first polarisation lies nearly perpendicular to the ab plane and the last along a, 86° apart.", "Up to 14 eV, the mean ε₂, smoothed by 0.1 eV, has a peak of 3.4 at 11.6 eV."]}, "run_times": {"this_property": ["HSE06 single point with band energies (72 atoms, 6 k-points, bands at 6 k-points): 55 s on 32 vCPUs (Intel Xeon).", "r²SCAN single point with independent-particle optics (72 atoms, 16 k-points, 478 bands, k·p interpolation between the k-points): 59 s on 16 vCPUs (AMD EPYC).", "r²SCAN single point with independent-particle optics (72 atoms, 16 k-points, 1 k-point for the optics, 154 empty bands): 29 s on 16 vCPUs (AMD EPYC).", "Together these used 53 vCPU-minutes."]}}